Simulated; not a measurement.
{"formula": "Ta3WRu2", "space_group": "P4/mmm", "property": "magnetic ground state among collinear orders", "method": {"name": "r²SCAN", "program": "dft", "known_error": "On metals with no moment on V to Ni or in an f shell in our tests, it told rightly whether a magnet has a net moment or is an antiferromagnet in 4 of 7, gave moments to 7 of 18 that have no magnetic order, and made weak magnets' moments several times too large. Its competing phases and elements may have used any of our builds. Put on one zero, their energies agreed within 0.13 meV per atom in nine of ten, but about one magnetic run in fifty ended in another state."}, "notes": ["The moments are spins alone, and a site's is that within a sphere whose radius is about 0.4 of its atom's shortest bond.", "The values with spin–orbit coupling rest on a further run, with no atom moved and the spins started along c. All the others leave it out.", "The polarisation is averaged over about 0.1 eV."], "caution": "Some of these results are doubtful; see the notes after them.", "structure": {"cell": {"a": 3.19, "c": 9.497}, "sites": [["Ta", "1a", 0, 0, 0], ["Ta", "2g", 0, 0, 0.3353], ["W", "1d", 0.5, 0.5, 0.5], ["Ru", "2h", 0.5, 0.5, 0.1606]], "relaxed_in": "r²SCAN", "starting_structure": "a calculated one from the Alexandria database"}, "values": {"magnetic_order": "ferromagnetic", "kind_of_order_is_decided_in_this_method": false, "net_moment_μB_per_formula_unit": 0.31, "magnetisation_T": 0.037, "site_moments_μB": {"Ru": 0.19}, "spin_polarisation_at_fermi_level_percent": 36, "with_spin_orbit": {"net_spin_moment_μB_per_formula_unit": 0.25}, "without_it_on_the_same_k_points": {"net_spin_moment_μB_per_formula_unit": 0.24}, "list_of_orders": [{"order": "parallel spins", "energy_meV_per_magnetic_atom": 0}, {"order": "spins opposed in all of the Ru–Ru pairs at 6.45 Å", "energy_meV_per_magnetic_atom": 0.2}, {"order": "no moments", "energy_meV_per_magnetic_atom": 1.7}]}, "ground_state": {"method": "r²SCAN", "program": "dft", "energy_above_hull_meV_per_atom": 27}, "notes_on_the_results": {"notes": ["By their coarse meshes of k-points, the list's energies can be several meV off.", "Another structure of this formula, one built by analogy with a form of Ta₃Nb₂W, in space group Imma, lies 18 meV per atom below the crystal.", "The magnetic order is undecided, since the lowest states are too close to rank with confidence. One of them has opposed spins and no net moment, and the values are for another. DFT often gives a metal weak moments that the real one lacks, so this one's may not be real.", "No state is clearly lower than this one, of those found from 13 collinear starts. The list's distances and energies, per Ru, are from rougher runs with fewer k-points, on the structure relaxed from parallel spins. With the full k-points, and relaxed only where that promised a gain, the best other state lies 0.8 meV per Ru higher. One rougher run, whose opposed spins are slight within the atomic spheres, ended 1.1 meV per Ru above parallel spins, and isn't counted among the other states."]}}